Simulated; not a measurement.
{"formula": "LaC2", "space_group": "I4/mmm", "property": "relaxed structure and ground state", "method": {"name": "BEEF-vdW", "program": "VASP 6.6.1", "in_general": "The crystal is relaxed with density functional theory in VASP, a plane-wave PAW code, using BEEF-vdW, a nonlocal van der Waals functional that was trained on molecules, solids and surfaces, with spin. DFT starts from a learned potential's guess (PET-MAD or PET-OMat) where that lies near the starting structure, and from the starting structure too where the guess goes far. A few collinear magnetic orders are tried wherever a moment survives, and the relaxation keeps the starting symmetry unless such an order lowers it. All this is at 0 K, for perfectly ordered crystals, without zero-point energy, spin–orbit coupling or a Hubbard U. VASP gives the energies, forces and stresses, and our own optimiser moves the atoms and the cell, with the stress corrected for the finite cutoff."}, "structure": {"cell": {"a": 3.97, "c": 6.594}, "sites": [["La", "2a", 0, 0, 0], ["C", "4e", 0, 0, 0.402]], "relaxed_in": "BEEF-vdW", "starting_structure": "a measured one from the Crystallography Open Database", "before_relaxation": {"space_group": "I4/mmm", "cell": {"a": 3.934, "c": 6.572}, "sites": [["La", "2a", 0, 0, 0], ["C", "4e", 0, 0, 0.403]]}}, "values": {"volume_Å3_per_atom": 17.32, "density_g_per_cm3": 5.21, "formation_energy_eV_per_atom": -0.243, "band_gap_eV": 0.0, "magnetic_order": "none"}, "measured": ["Measured at an unlisted temperature: a = 3.934 Å and c = 6.572 Å (Atoji et al., Journal of the American Chemical Society 80, 1804, 1958; COD 4124622). The relaxed volume is 2.2% larger. In the measured cell, the relaxed fractional coordinates put every atom within 0.01 Å of its measured place."], "notes_on_the_results": {"notes": ["Relaxed LaC₂: space group I4/mmm, 3 atoms in the primitive cell, 17.32 Å³ per atom, 5.21 g/cm³", "Neighbours: La has 10 C (2 at 2.65 and 8 at 2.88 Å) and 4 La at 3.97 Å. C has 1 C at 1.29 Å and 5 La (1 at 2.65 and 4 at 2.88 Å).", "Formation energy: −0.243 eV per atom, from double hcp La (space group P6_3/mmc) and graphite (space group P6_3/mmc).", "Magnetism: no moments. No lower state came from starting with parallel spins.", "Band gap (BEEF-vdW): none, so it is a metal. The density of states at the Fermi level, averaged over about 0.1 eV, is 0.37 per eV per atom."]}, "run_times": {"this_calculation": ["VASP, BEEF-vdW single point, 3 runs (3 atoms, light settings): from 17 s (432 k-points) to 27 s (432 k-points, spin-polarised) on 16 vCPUs (AMD EPYC), summing to 65 s.", "The learned potential PET-OMat, finite-difference Hessian to precondition DFT's relaxation, 2 runs (3 atoms): 8 to 11 s each on 4 vCPUs (Intel Xeon).", "VASP, BEEF-vdW relaxation, 2 runs (3 atoms): 2.1 min (2,048 k-points, 3 steps) and 3.5 min (432 k-points, 4 steps) on 16 vCPUs (AMD EPYC).", "VASP, BEEF-vdW single point with band energies (3 atoms, 800 k-points, bands at 194 k-points): 25 s on 16 vCPUs (AMD EPYC).", "Together these used 1.9 vCPU-hours."]}}